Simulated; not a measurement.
{"compound": "In(C12H22N3)(Me)2", "formula": "C14H28InN3", "g_per_mol": 353.2, "ligands_with_charges_guessed_from_their_bond_lengths": {"C12H22N3": "CN(C)Cc1ccc(CNC(C)(C)C)[n-]1, bound by 2 N in the start", "Me": "[CH3-], bound by 1 C in the start"}, "crystal": "This packing is hypothetical. The start is the measured structure of Al(C12H22N3)(Me)2 (at 149 K, Liu et al., 2013, doi:10.1039/c3dt51133b; COD 7023289), with its Al replaced by In. A real crystal of the compound, if there is one, may pack or join in another way, which would probably make it less volatile. As it's used here, it's in P2_1/c and is made of molecules, with 4 C14H28InN3 in a primitive cell.", "method": "Plane-wave PAW DFT in VASP 6.6.1, at 520 eV, without spin–orbit coupling. rev-vdW-DF2 relaxed the crystal, with its cell and in its starting symmetry unless a mode at Γ proved clearly unstable, and the free molecule. r²SCAN-D4, r²SCAN+rVV10 and, in all but the dearest crystals, PBE0-D4 are single points on those structures. The compound is taken to stay this crystal and to evaporate whole: melting, other crystal forms, the loss of a ligand and decomposition weren't calculated, so a value doesn't show that it can be sublimed. Each molecule is in a cube that keeps it over 9 Å from its images, with a dipole correction. The crystal's k-mesh is 2×2×2 for its energies, in a primitive cell of 11.1×11.4×13.0 Å, and repeats over at least 10.5 Å for its relaxation. PBE0's exact exchange is cut off at 7 Å in both phases. No larger or smaller molecule was tried in the vapour. Its vibrations weren't calculated, so it has no vapour pressure, and the crystal's stability is untested.", "known_errors": ["In a check against measurements, rev-vdW-DF2 met our marks for enthalpies and temperatures, but missed our mark for changes between like compounds. They're mostly halides, carbonyls, cyclopentadienyls and β-diketonates, with no amide or alkoxide. Some vibrations, single points and gases' shapes were redone after its first scores.", "On 69 measured crystals the enthalpy's mean error was 13% in rev-vdW-DF2, 13% in r²SCAN-D4, 19% in r²SCAN+rVV10 and 11% in PBE0-D4, with biases of +8%, +3%, +17% and +3%. Part of that is the measurements', as two of one compound differ by 13% on average, in the 39 that have several. In rev-vdW-DF2 the change between 92 like pairs was off by 14 kJ/mol (81% of its mean size), with the right sign in 40 of the 53 changes of 10 kJ/mol or more.", "On 29, the kelvins at which a measured pressure is reached were off by 8%, 12%, 8% and 12%, in that order of methods, and the pressures by a mean 1.0, 1.6, 1.0 and 1.7 powers of ten. For the 16 metal-organics, hypothetical packings included, log10 of the calculated pressure over the measured one averaged +1.2, +1.9, +0.1 and +2.4, and 9 M(acac)3's entropies of sublimation were 12 to 20% too high, which r²SCAN+rVV10's high enthalpies offset.", "Hypothetical packings were off by 24% in 25 enthalpies and 15% in 6 temperatures, in rev-vdW-DF2. The worst temperature, ZrBr4's, was off by -44%.", "A second DFT program, our DFT code, repeated 44 early crystals' static energies on the same structures. It differed by a mean 1.5% in r²SCAN+rVV10, but was always lower in rev-vdW-DF2: by 4 to 7% for compounds with carbon, and by up to 18% for halides.", "In small crystals, 680 eV (six tested) or finer grids (five) moved the static energies by 0.6% at most. Another 3 Å on the least vacuum and the mesh's least repeat (eleven) moved them by up to 0.3%, or 2% in SbI3. A larger cell for the vibrations moved six crystals' entropies by up to 1.6%, and their lowest optical modes by up to 7%, but in 39 whose first cell had forces of over 0.04 eV/Å it moved the entropy by up to 6%, and in 17 of those a low mode by 10 to 58%. ", "For a random 30 early molecules of over 35 atoms, a longer search of the gas's shapes, from another seed, gained at most 0.6 kJ/mol (0.3% of the static energy). "], "spin": {"net_unpaired_electrons": "0", "about": "No other spin of the crystal's own molecule was calculated."}, "sublimation": [{"change": "In(C12H22N3)(Me)2, crystal → In(C12H22N3)(Me)2, gas", "static_energy_kJ_per_mol": {"rev-vdW-DF2": 124.4, "r²SCAN-D4": 115.3, "r²SCAN+rVV10": 129.4, "PBE0-D4": 112.8, "range": "16.6 kJ/mol, 14% of their mean size"}, "enthalpy_at_298_K_kJ_per_mol_guessed_as_2RT_less": {"rev-vdW-DF2": 119.4, "r²SCAN-D4": 110.3, "r²SCAN+rVV10": 124.5, "PBE0-D4": 107.9, "range": "16.6 kJ/mol, 14% of their mean size"}}], "parts_of_the_first_static_energy_kJ_per_mol": {"parting_the_rigid_molecules_in_rev-vdW-DF2": 137.1, "their_relaxing_in_the_gas_in_rev-vdW-DF2": -12.7, "the_D4_term_of_r²SCAN-D4": 70.4, "the_D4_term_of_PBE0-D4": 114.7}, "in_rev-vdW-DF2": {"mean_bonds_Å": {"relaxed_crystal": {"In–N": 2.341, "In–C": 2.181}, "gas": {"In–N": 2.398, "In–C": 2.176}}, "crystal": {"density_g_per_cm3": 1.431, "short_contacts_between_molecules_Å": {"C···H": 2.25, "H···H": 2.15, "N···C": 3.27, "In···C": 4.2}, "space_group": "P2_1/c", "hall_symbol": "-P 2ybc", "cell_Å_and_degrees": [11.417, 11.146, 12.98, 90.0, 97.073, 90.0], "fractional_sites": "In 0.2882 0.1272 0.0208; N 0.2246 0.3557 0.9792; N 0.1284 0.1708 0.0849; N 0.1928 0.9346 0.0714; C 0.9742 0.2741 0.1308; C 0.9553 0.1493 0.1484; C 0.0820 0.2832 0.0915; C 0.0531 0.0891 0.1188; C 0.3231 0.4388 0.9741; C 0.1469 0.3543 0.8802; C 0.1562 0.3871 0.0654; C 0.3343 0.8728 0.2230; C 0.2023 0.7190 0.1267; C 0.3638 0.8150 0.0419; C 0.0896 0.9596 0.1278; C 0.2719 0.8354 0.1167; C 0.4346 0.1686 0.1397; C 0.2830 0.0846 0.8562; H 0.9158 0.3481 0.1447; H 0.8819 0.1089 0.1821; H 0.2926 0.5324 0.9580; H 0.3744 0.4107 0.9116; H 0.3813 0.4379 0.0484; H 0.1056 0.4434 0.8631; H 0.0759 0.2884 0.8838; H 0.1968 0.3296 0.8160; H 0.1013 0.4684 0.0463; H 0.2212 0.4104 0.1329; H 0.3813 0.9584 0.2184; H 0.3989 0.8034 0.2513; H 0.2723 0.8818 0.2812; H 0.1352 0.7300 0.1800; H 0.2624 0.6465 0.1577; H 0.1570 0.6910 0.0506; H 0.4222 0.7397 0.0693; H 0.4197 0.8948 0.0366; H 0.3210 0.7930 0.9633; H 0.0148 0.9001 0.0997; H 0.1144 0.9373 0.2103; H 0.3995 0.1823 0.2142; H 0.4764 0.2523 0.1182; H 0.5023 0.0980 0.1490; H 0.1932 0.0978 0.8161; H 0.3098 0.9909 0.8464; H 0.3441 0.1435 0.8203; H 0.1580 0.9072 0.9978"}, "gas": {"In(C12H22N3)(Me)2": {"search": "The learned potential OrbMol-v2 relaxed 40 shaken starts, with any groups turned, and no other isomer tried. DFT relaxed the shape that it has in the crystal's start, and the potential's lowest. The second ended lower, by 3.1 kJ/mol.", "ligand_atoms_at_bonding_distance": "In has 2 C and 2 N", "dipole_D": 2.56, "structure_Å": "In -0.780 0.361 0.320; N -1.136 1.906 -1.793; N 0.900 0.238 -1.004; N 1.071 -1.308 1.231; C 2.349 0.746 -2.645; C 2.816 -0.422 -1.975; C 1.170 1.124 -2.008; C 1.889 -0.704 -0.974; C -1.698 1.062 -2.855; C -1.981 3.078 -1.563; C 0.256 2.302 -2.130; C -0.065 -3.423 1.841; C 2.156 -2.855 2.879; C 0.118 -1.514 3.450; C 1.746 -1.823 0.009; C 0.835 -2.285 2.336; C -2.415 -1.020 -0.068; C -0.501 1.966 1.765; H 2.830 1.258 -3.477; H 3.713 -0.994 -2.208; H -2.700 0.715 -2.565; H -1.046 0.191 -3.009; H -1.776 1.620 -3.811; H -2.063 3.714 -2.469; H -1.562 3.683 -0.746; H -2.993 2.753 -1.277; H 0.535 3.098 -1.414; H 0.305 2.747 -3.147; H -0.365 -4.050 2.694; H 0.452 -4.072 1.119; H -0.974 -3.026 1.366; H 2.815 -2.045 3.234; H 2.696 -3.430 2.113; H 1.963 -3.530 3.727; H -0.049 -2.164 4.321; H -0.858 -1.140 3.104; H 0.719 -0.651 3.782; H 2.735 -2.269 0.223; H 1.107 -2.628 -0.397; H -2.101 -1.781 -0.796; H -3.280 -0.478 -0.476; H -2.734 -1.519 0.857; H 0.441 2.489 1.545; H -0.456 1.573 2.790; H -1.328 2.689 1.712; H 1.667 -0.556 1.605"}}}, "doubts": ["In is larger than Al, and has few and small ligands here, so the real compound may well form bridges, and be far less volatile."], "run_times": ["r²SCAN single point on a molecule, to choose its spin, in VASP (46 atoms): 70 s on 16 vCPUs (AMD EPYC).", "rev-vdW-DF2 relaxation of a crystal and its cell in VASP (184 atoms): 1,216 s on 16 vCPUs (AMD EPYC).", "single points on a crystal, up to r²SCAN+rVV10, in VASP (184 atoms): 919 s on 16 vCPUs (AMD EPYC).", "single points on a crystal, up to PBE0, in VASP (184 atoms): 6,864 s on 32 vCPUs (AMD EPYC).", "rev-vdW-DF2 single point on a molecule in its crystal's shape, in VASP (46 atoms): 116 s on 16 vCPUs (AMD EPYC).", "a search of a molecule's shapes, with the learned potential OrbMol-v2 (46 atoms): 221 s on 8 vCPUs (AMD EPYC).", "rev-vdW-DF2 relaxation of a molecule in VASP, 2 runs (46 atoms): 759 to 1,008 s each on 16 vCPUs (AMD EPYC).", "single points on a molecule, up to r²SCAN+rVV10, in VASP (46 atoms): 382 s on 16 vCPUs (Intel Xeon).", "single points on a molecule, up to PBE0, in VASP (46 atoms): 422 s on 16 vCPUs (AMD EPYC)."]}